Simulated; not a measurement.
{"material": "amorphous Si₃₃As₉Te₅₈", "nominal_atomic_percent": {"As": 9.0, "Si": 33.0, "Te": 58.0}, "how_its_cells_were_made": "A learned potential (a NEP) cooled 6 melts of about 99 atoms (starting temperature 1200 K) at 0.7 K/ps, under 0.3 GPa, and another, PET-MAD, annealed them. VASP, in r²SCAN+rVV10 without spin, then relaxed each glass's atoms and volume at 0 K. The melts were cooled under a load, which was chosen to bring six trial glasses near their measured densities. So fast a quench leaves more disorder than a real glass has, and the composition may really crystallise or unmix.", "cell": "Number 4 of 6. One cell's values scatter about the glass's.", "atoms_in_the_cell": {"As": 10, "Si": 33, "Te": 59}, "structure": {"method": "A learned potential's quench, last relaxed in r²SCAN+rVV10 by our DFT code.", "cubic_cell_side_angstrom": 15.144, "positions_angstrom": {"As": [[3.37, 2.05, 10.72], [1.66, 7.48, 7.82], [7.53, 12.7, 10.1], [5.49, 5.16, 1.96], [11.39, 7.43, 8.22], [1.23, 7.19, 10.27], [1.99, 1.09, 12.54], [9.72, 1.35, 13.41], [12.25, 11.52, 14.45], [4.12, 7.2, 1.66]], "Si": [[7.44, 14.09, 8.16], [5.07, 10.95, 12.73], [14.83, 8.91, 9.8], [7.1, 10.33, 13.73], [11.73, 6.66, 5.98], [4.7, 3.12, 12.39], [13.12, 7.56, 14.14], [4.9, 0.26, 10.29], [6.0, 7.64, 12.02], [7.26, 8.41, 0.03], [5.44, 11.51, 10.45], [10.93, 9.54, 7.1], [12.56, 3.49, 12.77], [3.58, 13.76, 4.25], [13.6, 1.63, 13.63], [2.31, 10.55, 5.81], [14.3, 12.54, 13.69], [1.19, 3.29, 13.07], [11.9, 5.36, 1.43], [11.3, 4.66, 14.41], [1.88, 15.07, 5.33], [3.75, 3.61, 2.48], [2.48, 9.7, 8.03], [5.91, 5.6, 4.26], [14.86, 0.75, 11.77], [13.4, 9.73, 13.39], [6.1, 8.47, 2.11], [4.53, 2.41, 4.41], [10.05, 14.48, 6.22], [2.86, 6.92, 3.68], [14.59, 4.41, 11.9], [11.44, 2.96, 4.66], [0.38, 13.31, 2.18]], "Te": [[3.43, 13.3, 10.57], [1.17, 10.96, 9.78], [0.35, 12.12, 5.46], [4.96, 9.66, 8.73], [0.15, 14.39, 15.04], [6.23, 11.02, 2.09], [8.07, 12.91, 5.98], [14.49, 8.62, 7.31], [7.83, 9.34, 11.47], [3.16, 4.89, 13.3], [15.06, 3.0, 0.09], [6.71, 3.42, 5.25], [1.07, 14.01, 7.44], [4.46, 11.85, 5.67], [9.56, 0.3, 8.5], [10.58, 12.06, 12.47], [8.74, 7.13, 8.25], [1.39, 8.95, 3.97], [12.65, 9.49, 10.95], [13.92, 5.48, 5.41], [9.75, 8.69, 0.71], [1.57, 4.89, 2.79], [2.65, 2.24, 6.08], [8.89, 10.59, 2.77], [3.39, 1.75, 0.76], [15.12, 4.96, 9.53], [10.74, 2.53, 11.32], [14.22, 1.76, 9.64], [9.76, 6.28, 2.51], [10.07, 0.88, 4.19], [11.59, 8.88, 4.72], [7.04, 6.24, 13.85], [5.45, 6.15, 10.04], [0.05, 6.59, 13.14], [13.45, 7.36, 1.49], [14.13, 13.51, 11.37], [9.2, 3.41, 14.96], [12.14, 11.58, 8.05], [8.51, 12.36, 14.24], [11.8, 0.23, 14.62], [13.95, 11.49, 2.52], [3.98, 6.17, 5.78], [12.13, 13.19, 5.78], [6.73, 3.95, 11.09], [3.84, 8.76, 12.77], [10.85, 6.86, 13.22], [5.33, 0.28, 7.81], [0.24, 0.38, 3.46], [5.57, 0.15, 3.93], [8.44, 9.82, 7.41], [9.91, 4.92, 5.32], [5.69, 1.88, 14.41], [3.64, 12.96, 13.37], [0.61, 10.44, 13.75], [12.57, 3.15, 2.43], [6.99, 14.8, 11.58], [13.23, 3.02, 6.43], [7.24, 7.77, 4.27], [2.88, 12.7, 2.06]]}}, "density": {"method": "The volume that VASP's r²SCAN+rVV10 gave after the learned potential's quench.", "known_error": "It was about 4% under the measured density in 32 chalcogenide glasses and films.", "g_per_cm3": 4.4}, "thermal_conductivity": {"method": "Calculated by the harmonic theory of Allen and Feldman, in r²SCAN+rVV10 without spin, by our plane-wave PAW DFT code. That relaxed the cell's atoms again at its volume, to 0.003 eV/Å, and found its force constants by perturbation theory, at 300 eV and Γ. They were interpolated to 4×4×4 wavevectors, with the long-ranged forces of the Born charges. A mode's diffusivity sums its couplings to the others by the heat flux, and we gave that sum's delta function a Gaussian's standard deviation of 0.36 meV, which is four spacings of the lower half of the modes. The modes have Bose–Einstein statistics, and the structure is frozen at every temperature. Anharmonicity, the long free paths of sound waves, any electrons' heat and a film's interfaces are left out.", "known_error": "It usually reads low, and it failed its check on changes. For about 35 chalcogenide glasses and films at room temperature, it gave a median of about 0.75 of the measured value, and 0.6 to 1.15 for eight in ten. Most bulk selenides read about 0.7, as did Ge₂Sb₂Te₅, the best-measured film, while one laboratory's films and two Te-rich glasses mostly read high. It followed the changes among bulk Ge–Ga–Se glasses, but among like tellurides it did worse than assuming none. Other temperatures are unchecked, and many such glasses soften or crystallise below 600 K.", "at_300_k_w_per_m_k": 0.115, "along_x_y_and_z_at_300_k_w_per_m_k": [0.0986, 0.14, 0.106], "by_temperature_w_per_m_k": {"100 K": 0.103, "150 K": 0.109, "200 K": 0.112, "250 K": 0.114, "300 K": 0.115, "400 K": 0.116, "500 K": 0.116, "600 K": 0.117}}, "dielectric_response": {"method": "Perturbation theory in r²SCAN+rVV10 by our DFT code, on one shifted k-point, with the ions' part from the harmonic modes at Γ. One soft mode can dominate that part in a cell.", "known_error": "These weren't checked against measurements, and defect levels in a quenched cell's gap can inflate them. In 99 chalcogenide cells the electronic constant was a median 6% above that of a method in VASP, and the static one 9%. In this cell, the program warned that the k-points may be too few for this response.", "electronic_dielectric_constant": 9.33, "static_dielectric_constant": 13.9, "mean_born_charges_e": {"As": -0.26, "Si": 1.61, "Te": -0.86}}, "run_times": ["r²SCAN+rVV10 relaxation, perturbation theory with a field and Allen–Feldman sums in our DFT code (102 atoms): 2,499 s on 16 vCPUs (AMD EPYC)."]}